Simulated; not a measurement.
{"formula": "Sr2AgZn4Sn3", "space_group": "P-4m2", "property": "electric field gradients and quadrupole couplings", "method": {"name": "r²SCAN", "program": "dft", "known_error": "In our tests on 74 crystals, 83 quadrupole couplings of various elements lay typically 10% from the measured ones, and within 25% four times in five, though small ones can be far off."}, "notes": ["The gradients are for atoms at rest. Vzz is the tensor's principal value of largest size. A coupling is the size of eQVzz/h, for the isotope's tabulated quadrupole moment Q (Stone, IAEA, INDC(NDS)-0833, 2021). A site's number counts its element's sites in the structure's order.", "Spin–orbit coupling is left out, which can move the gradients at and beside Sn. In our tests it moved some heavy elements' by next to nothing, and Bi's in Bi₂Se₃ by over half."], "caution": "Some of these results are doubtful; see the notes after them.", "structure": {"cell": {"a": 4.509, "c": 11.423}, "sites": [["Sr", "2g", 0, 0.5, 0.2503], ["Ag", "1a", 0, 0, 0], ["Zn", "1c", 0.5, 0.5, 0.5], ["Zn", "1d", 0, 0, 0.5], ["Zn", "2g", 0, 0.5, 0.8679], ["Sn", "1b", 0.5, 0.5, 0], ["Sn", "2g", 0, 0.5, 0.6358]], "relaxed_in": "r²SCAN", "starting_structure": "a calculated one from the Alexandria database"}, "values": {"sites": {"Sr": {"Vzz_1e21_V_per_m2": -2.24, "asymmetry": 0.88, "isotope": "87Sr", "quadrupole_coupling_size_MHz": 16.5, "highest_NQR_line_MHz": 2.57}, "Ag": {"Vzz_1e21_V_per_m2": -2.37, "asymmetry": 0.0}, "Zn1": {"Vzz_1e21_V_per_m2": -2.63, "asymmetry": 0.0, "Vzz_axis": "along c", "isotope": "67Zn", "quadrupole_coupling_size_MHz": 7.75, "highest_NQR_line_MHz": 2.32}, "Zn2": {"Vzz_1e21_V_per_m2": -2.52, "asymmetry": 0.0, "Vzz_axis": "along c", "isotope": "67Zn", "quadrupole_coupling_size_MHz": 7.44, "highest_NQR_line_MHz": 2.23}, "Zn3": {"Vzz_1e21_V_per_m2": -1.26, "asymmetry": 0.46, "Vzz_axis": "along c (towards a neighbouring Sn)", "isotope": "67Zn", "quadrupole_coupling_size_MHz": 3.7, "highest_NQR_line_MHz": 1.07}, "Sn1": {"Vzz_1e21_V_per_m2": -13.0, "asymmetry": 0.0}, "Sn2": {"Vzz_1e21_V_per_m2": 0.59, "asymmetry": 0.48}}}, "ground_state": {"method": "r²SCAN", "program": "dft", "energy_above_hull_meV_per_atom": 19, "magnetic_order": "none"}, "notes_on_the_results": {"notes": ["At Sr, Ag, Sn1 and Sn2, a coarser mesh of k-points may change the gradient by up to a quarter, or by 0.04 × 10²¹ V/m² where it is small.", "Where the asymmetry is near 1, Vzz's sign and axis say little."]}, "run_times": {"this_property": ["r²SCAN single point with electric field gradients (10 atoms, 1,620 k-points): 30 s on 16 vCPUs (AMD EPYC).", "r²SCAN single point with electric field gradients (10 atoms, 784 k-points): 51 s on 4 vCPUs (AMD EPYC).", "Together these used 11 vCPU-minutes."]}}